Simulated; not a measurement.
{"formula": "Zn2MnTeO6", "space_group": "C2/c", "property": "phonon spectrum", "method": {"name": "harmonic phonons by finite displacements in r²SCAN+U", "program": "The DFT code for the forces and phonopy 4.13 for the interpolation, with our own scripts for the force constants and sums", "known_error": "In our tests of r²SCAN on magnetic insulators, mostly with a U, the highest optical frequency at Γ, without any longitudinal shift, was typically 1% from the measured one and at worst 35% (17 crystals), and the entropy, which lacks the spins' part, up to 22% too low (4)."}, "notes": ["The force constants are from frozen waves at 6 distinct wavevectors, on a superlattice that is at least 10 Å across.", "The LO–TO splitting is from Born charges and ε∞ found by perturbation theory with PBEsol+U, on the crystal as relaxed in PBEsol+U, with a U of 3.9 eV on Mn, so the longitudinal modes and the highest frequency are less sure than the rest.", "The optical frequencies at Γ are without the shift of the longitudinal modes.", "The sums over the modes are given whether or not the crystal survives to each temperature, and leave out anharmonicity, thermal expansion and the spins' part.", "An instability between the calculated wavevectors could be missed, as could a weak one to a uniform strain.", "The Debye temperature is that of a Debye spectrum with the same mean frequency, and can lie far from the usual one, which rests on the sound waves.", "The dispersion's lines are in the reciprocal axes of the conventional cell, and run from Γ up to the wave that doubles the primitive cell. A point with * is interpolated, which is least sure for the lowest branches, and can make a real mode imaginary. At ζ = 0 the longitudinal modes have their shift for that direction.", "Wavevectors q are in the reciprocal axes of the conventional cell.", "The values leave out spin–orbit coupling.", "The remaining notes are on the crystal's structure and ground state.", "In our tests on oxides of divalent Mn or Ni, the gap in r²SCAN with a U was mostly too narrow, by up to 1.8 eV.", "r²SCAN+U can choose the wrong magnetic order, or give one to a crystal that really has none."], "values": {"has_imaginary_modes": false, "highest_frequency_cm-1": 758, "optical_frequencies_at_gamma_cm-1": [83, 88, 104, 120, 128, 130, 133, 143, 152, 155, 160, 162, 183, 186, 216, 218, 220, 233, 241, 249, 254, 263, 265, 266, 287, 297, 315, 325, 326, 332, 342, 392, 402, 421, 429, 436, 440, 442, 485, 485, 507, 515, 521, 534, 546, 576, 587, 602, 631, 636, 644, 664, 669, 706, 718, 718, 723], "highest_longitudinal_frequency_at_gamma_cm-1": 758, "frequencies_at_zone_boundary_cm-1": {"q = (1, 0, 0)": [59, 60, 84, 91, 101, 109, 117, 120, 135, 143, 150, 150, 155, 172, 188, 189, 190, 214, 218, 220, 226, 233, 236, 256, 260, 261, 267, 275, 295, 315, 319, 324, 332, 344, 396, 403, 421, 442, 448, 456, 459, 465, 475, 498, 509, 530, 558, 563, 566, 581, 606, 623, 629, 676, 681, 689, 709, 715, 731, 733], "q = (1/2, 1/2, 0)": [62, 65, 80, 84, 100, 116, 119, 123, 138, 139, 143, 148, 154, 171, 172, 179, 190, 198, 200, 206, 240, 246, 246, 258, 267, 271, 277, 283, 300, 308, 322, 326, 330, 343, 385, 418, 426, 440, 449, 450, 457, 469, 484, 509, 525, 530, 535, 544, 579, 604, 614, 628, 631, 664, 676, 683, 708, 719, 723, 738], "q = (1/2, 1/2, 1/2)": [77, 84, 91, 101, 103, 113, 116, 118, 133, 135, 135, 151, 165, 167, 170, 179, 184, 188, 208, 212, 222, 230, 239, 245, 260, 275, 287, 289, 309, 310, 321, 322, 339, 352, 391, 398, 423, 439, 443, 448, 468, 472, 509, 511, 521, 528, 541, 543, 566, 594, 599, 619, 648, 654, 677, 681, 716, 724, 729, 736], "q = (0, 0, 1/2)": [79, 79, 89, 89, 103, 103, 118, 118, 134, 134, 146, 146, 156, 156, 165, 165, 183, 183, 203, 203, 235, 235, 256, 256, 266, 266, 282, 282, 316, 316, 324, 324, 348, 348, 389, 389, 437, 437, 447, 447, 467, 467, 512, 512, 532, 532, 537, 537, 582, 582, 613, 613, 646, 646, 672, 672, 722, 722, 738, 738], "q = (1, 0, 1/2)": [87, 87, 98, 98, 118, 118, 124, 124, 130, 130, 140, 140, 163, 163, 174, 174, 192, 192, 209, 209, 228, 228, 252, 252, 266, 266, 283, 283, 304, 304, 321, 321, 350, 350, 393, 393, 426, 426, 444, 444, 466, 466, 505, 505, 533, 533, 544, 544, 574, 574, 601, 601, 662, 662, 684, 684, 717, 717, 731, 731]}, "dispersion_cm-1": {"(ζ, 0, 0)": {"ζ = 0": [0, 0, 0, 83, 101, 104, 120, 128, 131, 133, 143, 152, 155, 160, 182, 186, 197, 216, 218, 220, 233, 241, 249, 254, 264, 265, 266, 287, 297, 315, 325, 327, 332, 342, 392, 402, 429, 436, 438, 442, 459, 485, 485, 508, 515, 521, 534, 546, 587, 602, 631, 636, 644, 651, 664, 673, 706, 718, 723, 736], "ζ = 1/2*": [40, 43, 88, 93, 108, 109, 111, 119, 122, 141, 143, 150, 160, 164, 179, 187, 193, 216, 220, 221, 227, 237, 248, 255, 260, 265, 268, 282, 296, 316, 318, 329, 330, 343, 398, 400, 424, 439, 444, 450, 458, 476, 480, 503, 512, 529, 535, 553, 583, 595, 622, 627, 628, 673, 675, 678, 707, 718, 725, 737], "ζ = 1": [59, 60, 84, 91, 101, 109, 117, 120, 135, 143, 150, 150, 155, 172, 188, 189, 190, 214, 218, 220, 226, 233, 236, 256, 260, 261, 267, 275, 295, 315, 319, 324, 332, 344, 396, 403, 421, 442, 448, 456, 459, 465, 475, 498, 509, 530, 558, 563, 566, 581, 606, 623, 629, 676, 681, 689, 709, 715, 731, 733]}, "(0, ζ, 0)": {"ζ = 0": [0, 0, 0, 83, 88, 104, 120, 128, 130, 133, 143, 152, 155, 160, 162, 183, 186, 216, 220, 220, 233, 241, 249, 263, 265, 266, 279, 287, 297, 315, 325, 326, 332, 342, 402, 406, 421, 436, 440, 442, 460, 485, 507, 515, 518, 521, 546, 571, 576, 587, 602, 631, 644, 646, 669, 693, 706, 718, 723, 728], "ζ = 1/2*": [43, 58, 80, 90, 104, 109, 112, 122, 126, 139, 145, 147, 155, 171, 177, 179, 195, 200, 201, 207, 239, 243, 246, 260, 265, 267, 280, 285, 301, 308, 319, 329, 335, 340, 387, 420, 421, 444, 445, 449, 457, 470, 490, 506, 524, 527, 541, 571, 574, 581, 604, 629, 632, 665, 676, 691, 708, 720, 724, 732], "ζ = 1": [59, 60, 84, 91, 101, 109, 117, 120, 135, 143, 150, 150, 155, 172, 188, 189, 190, 214, 218, 220, 226, 233, 236, 256, 260, 261, 267, 275, 295, 315, 319, 324, 332, 344, 396, 403, 421, 442, 448, 456, 459, 465, 475, 498, 509, 530, 558, 563, 566, 581, 606, 623, 629, 676, 681, 689, 709, 715, 731, 733]}, "(0, 0, ζ)": {"ζ = 0": [0, 0, 0, 83, 88, 104, 120, 128, 133, 134, 143, 152, 155, 160, 162, 185, 186, 216, 218, 220, 233, 241, 250, 254, 265, 266, 286, 287, 300, 315, 325, 332, 333, 342, 392, 402, 422, 429, 436, 442, 485, 485, 495, 515, 521, 534, 538, 546, 580, 587, 602, 631, 636, 644, 664, 687, 706, 718, 723, 754], "ζ = 1/4*": [43, 51, 85, 88, 102, 105, 116, 124, 128, 130, 136, 152, 156, 162, 165, 171, 173, 198, 206, 223, 237, 239, 257, 257, 262, 264, 285, 288, 305, 312, 323, 332, 342, 344, 391, 393, 430, 434, 440, 445, 466, 484, 510, 514, 518, 534, 539, 543, 581, 584, 605, 621, 643, 644, 668, 682, 710, 724, 726, 750], "ζ = 1/2": [79, 79, 89, 89, 103, 103, 118, 118, 134, 134, 146, 146, 156, 156, 165, 165, 183, 183, 203, 203, 235, 235, 256, 256, 266, 266, 282, 282, 316, 316, 324, 324, 348, 348, 389, 389, 437, 437, 447, 447, 467, 467, 512, 512, 532, 532, 537, 537, 582, 582, 613, 613, 646, 646, 672, 672, 722, 722, 738, 738]}}, "density_of_states": {"bin_width_cm-1": 40, "percent_of_modes": [0, 3, 8, 11, 8, 6, 8, 7, 6, 2, 4, 6, 4, 6, 4, 4, 4, 4, 4]}, "mean_frequency_cm-1": 356, "mean_frequency_by_element_cm-1": {"Zn": 187, "Mn": 194, "Te": 256, "O": 457}, "debye_temperature_of_the_mean_frequency_K": 684, "widest_gap_cm-1": 30, "branch_groups": [{"branches": 34, "range_cm-1": [0, 354], "kinetic_energy_percent": {"O": 35, "Zn": 34, "Mn": 17, "Te": 14}}, {"branches": 26, "range_cm-1": [384, 758], "kinetic_energy_percent": {"O": 93}}], "zero_point_energy_meV_per_atom": 66.3, "vibrational_free_energy_meV_per_atom": {"50 K": 66, "100 K": 65, "200 K": 55, "298 K": 39, "600 K": -49, "1000 K": -220}, "vibrational_entropy_J_per_K_mol_atoms": {"50 K": 1.3, "100 K": 4.9, "200 K": 12.9, "298 K": 19.7, "600 K": 34.7, "1000 K": 46.8}, "isochoric_heat_capacity_J_per_K_mol_atoms": {"50 K": 3.0, "100 K": 8.0, "200 K": 15.1, "298 K": 19.1, "600 K": 23.1, "1000 K": 24.2}, "isochoric_specific_heat_at_298_K_J_per_g_K": 0.466, "mean_on_site_force_constant_N_per_m": {"Zn": 174, "Mn": 149, "Te": 714, "O": 227}, "rms_displacement_along_one_axis_at_298_K_Å": {"Zn": 0.081, "Mn": 0.087, "Te": 0.06, "O": 0.084}, "rms_displacement_along_one_axis_at_0_K_Å": {"Zn": 0.042, "Mn": 0.045, "Te": 0.029, "O": 0.055}, "rms_displacement_by_axis_at_298_K_Å": {"Zn": {"a": 0.082, "b": 0.083, "c": 0.08}, "Mn": {"a": 0.113, "b": 0.071, "c": 0.071}, "Te": {"a": 0.065, "b": 0.059, "c": 0.056}, "O": {"a": 0.09, "b": 0.082, "c": 0.079}}}, "structure": {"cell": {"a": 9.602, "b": 9.184, "c": 5.418, "beta": 97.12}, "sites": [["Zn", "8f", 0.1822, 0.097, 0.2984], ["Mn", "4e", 0, 0.4146, 0.25], ["Te", "4e", 0, 0.768, 0.25], ["O", "8f", 0.1032, 0.2461, 0.0734], ["O", "8f", 0.1126, 0.3931, 0.6337], ["O", "8f", 0.1264, 0.0906, 0.6381]], "relaxed_in": "r²SCAN+U (U = 1.7 eV on Mn)", "starting_structure": "a calculated one from the Alexandria database"}, "ground_state": {"method": "r²SCAN+U", "program": "dft", "energy_above_hull_meV_per_atom": 13, "magnetic_order": "antiferromagnetic"}, "notes_on_the_results": {"notes": ["The zone's boundary is listed only where a wave doubles the cell. The softest mode there has 32% of its kinetic energy on Te, 30% on Zn, 22% on O and 16% on Mn, and moves the atoms mostly along b.", "The forces are those of its calculated antiferromagnetic order at 0 K."]}, "run_times": {"this_property": ["r²SCAN+U single point, 139 runs (spin-polarised): from 34 s (20 atoms, 240 k-points) to 3.0 min (40 atoms, 120 k-points) on 16 vCPUs (AMD EPYC), summing to 3.7 h.", "PBEsol+U single point (20 atoms, 48 k-points, spin-polarised): 17 s on 4 vCPUs (AMD EPYC).", "PBEsol+U single point, 2 runs (20 atoms, spin-polarised): 22 s (160 k-points) and 27 s (192 k-points) on 16 vCPUs (AMD EPYC).", "PBEsol+U relaxation (20 atoms, 90 k-points, spin-polarised, 5 steps): 22 s on 16 vCPUs (AMD EPYC).", "PBEsol+U single point with band energies, 2 runs (20 atoms, 160 k-points, spin-polarised): 20 s (bands at 10 k-points) and 52 s (bands at 162 k-points) on 16 vCPUs (AMD EPYC).", "PBEsol+U DFPT permittivity and Born charges with their ground state (20 atoms, 160 k-points, further k-points of its own for the field's response, spin-polarised): 2.9 min on 16 vCPUs (AMD EPYC).", "phonopy, phonon spectrum and thermal properties from given force constants (20 atoms): 6 s on 4 vCPUs (AMD EPYC).", "phonopy, phonon density of states from given force constants (20 atoms): 3 s on 4 vCPUs (AMD EPYC).", "phonopy, phonon dispersion from given force constants (20 atoms): 1 s on 4 vCPUs (AMD EPYC).", "Together these used 61 vCPU-hours."]}}